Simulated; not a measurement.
{"formula": "FeHf4S8", "space_group": "C2/m", "property": "altermagnetism and spin splitting", "method": {"name": "r²SCAN", "program": "dft", "known_error": "Its classing of a given order agreed with a second analysis for all 137 antiferromagnets in our tests, so it is as sure as the calculated order and structure."}, "notes": ["In the calculated order, spins are opposed in half of the Fe–Fe pairs at 6.89 Å and in 2/3 at 7.21 Å. The real crystal's pattern can be another.", "The values leave out spin–orbit coupling.", "The remaining notes are on the crystal's structure and ground state.", "Without a U, r²SCAN can turn an insulating sulfide or selenide with moments into a metal, as r²SCAN did GaV₄S₈ in our tests, though most such metals had no gap in HSE06 either.", "r²SCAN can give a metal moments that are too large, or that the real one lacks, and can choose the wrong order.", "r²SCAN puts the magnetic metals Cr, Fe and Co too low in energy beside many of their compounds, so this crystal's energy above the hull may be too high."], "structure": {"cell": {"a": 11.751, "b": 7.212, "c": 8.59, "beta": 133.45}, "sites": [["Fe", "2a", 0, 0, 0], ["Hf", "4h", 0, 0.2444, 0.5], ["Hf", "4i", 0.2528, 0, 0.9962], ["S", "4i", 0.2092, 0, 0.6647], ["S", "4i", 0.2919, 0, 0.3289], ["S", "8j", 0.039, 0.246, 0.8329]], "relaxed_in": "r²SCAN", "starting_structure": "a calculated one from the Materials Project"}, "values": {"is_altermagnet": false, "largest_spin_moment_within_a_sphere_μB": 2.99}, "ground_state": {"method": "r²SCAN", "program": "dft", "energy_above_hull_meV_per_atom": 58, "magnetic_order": "antiferromagnetic"}, "notes_on_the_results": {"notes": ["It isn't an altermagnet, since a translation takes one spin's atoms to the other's, which makes the two spins' bands the same at every k-point. None of the orders that were searched is one."]}}